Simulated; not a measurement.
{"formula": "PtGe", "space_group": "Pnma", "property": "relaxed structure and ground state", "method": {"name": "LAK", "program": "VASP 6.6.1", "in_general": "The crystal is relaxed with density functional theory in VASP, a plane-wave PAW code, using LAK, a meta-GGA functional, with spin. DFT starts from a learned potential's guess (PET-MAD or PET-OMat) where that lies near the starting structure, and from the starting structure too where the guess goes far. A few collinear magnetic orders are tried wherever a moment survives, and the relaxation keeps the starting symmetry unless such an order lowers it. All this is at 0 K, for perfectly ordered crystals, without zero-point energy, spin–orbit coupling, a Hubbard U or long-range dispersion forces. VASP gives the energies, forces and stresses, and our own optimiser moves the atoms and the cell, with the stress corrected for the finite cutoff."}, "structure": {"cell": {"a": 5.876, "b": 3.743, "c": 6.233}, "sites": [["Pt", "4c", 0.0087, 0.25, 0.1965], ["Ge", "4c", 0.3135, 0.25, 0.9163]], "relaxed_in": "LAK", "starting_structure": "a measured one from the Crystallography Open Database", "before_relaxation": {"space_group": "Pnma", "cell": {"a": 5.719, "b": 3.697, "c": 6.084}, "sites": [["Pt", "4c", 0.0005, 0.25, 0.1908], ["Ge", "4c", 0.315, 0.25, 0.91]]}}, "values": {"volume_Å3_per_atom": 17.14, "density_g_per_cm3": 12.97, "formation_energy_eV_per_atom": -0.413, "band_gap_eV": 0.0, "magnetic_order": "none"}, "measured": ["Measured at an unlisted temperature: a = 5.719 Å, b = 3.697 Å and c = 6.084 Å (Graeber et al., Acta Crystallographica B 29, 1991, 1973; COD 2107071). The relaxed volume is 6.6% larger. In the measured cell, the relaxed fractional coordinates put every atom within 0.06 Å of its measured place."], "notes_on_the_results": {"notes": ["Relaxed PtGe: space group Pnma, 8 atoms in the primitive cell, 17.14 Å³ per atom, 12.97 g/cm³", "Neighbours: Pt has 6 Ge at 2.50 to 2.75 Å and 4 Pt (2 at 3.01 and 2 at 3.08 Å). Ge has 6 Pt at 2.50 to 2.75 Å. The shortest Ge–Ge distance is 3.07 Å.", "Formation energy: −0.413 eV per atom, from fcc Pt (space group Fm-3m, ferromagnetic in LAK, unlike the real metal) and Ge (space group Fd-3m).", "Magnetism: no moments. No lower state came from starting with parallel spins.", "Band gap (LAK): none, so it is a metal. Its electrons could fill whole bands, but these overlap the next by at least 1.51 eV. The density of states at the Fermi level, averaged over about 0.1 eV, is 0.25 per eV per atom."]}, "run_times": {"this_calculation": ["VASP, LAK single point, 3 runs (8 atoms, light settings): from 3.0 min (54 k-points, spin-polarised) to 6.5 min (200 k-points, spin-polarised) on 4 vCPUs (AMD EPYC), summing to 13 min.", "VASP, LAK single point (8 atoms, 320 k-points): 4.0 min on 16 vCPUs (AMD EPYC).", "The learned potential PET-OMat, finite-difference Hessian to precondition DFT's relaxation, 2 runs (8 atoms): 10 to 11 s each on 4 vCPUs (AMD EPYC).", "VASP, LAK relaxation, 2 runs (8 atoms): 5.8 min (320 k-points, 5 steps) and 9.3 min (144 k-points, 7 steps) on 16 vCPUs (AMD EPYC).", "VASP, LAK single point with band energies (8 atoms, 320 k-points, bands at 141 k-points): 5.2 min on 16 vCPUs (AMD EPYC).", "Together these used 7.3 vCPU-hours."]}}